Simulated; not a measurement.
{"formula": "LaIrPdSn2", "space_group": "P4/nmm", "property": "Mössbauer parameters", "of": {"nucleus": "193Ir"}, "method": {"name": "r²SCAN", "program": "dft", "known_error": "These runs use's own PAW data, which differ from the ground state's."}, "notes": ["Spin–orbit coupling is left out, which can move the gradients at and beside Ir and Sn. In our tests it moved some heavy elements' by next to nothing, and Bi's in Bi₂Se₃ by over half."], "values": {"sites": {"Ir": {"isomer_shift_mm_per_s": 0.21, "quadrupole_splitting_mm_per_s": 0.04, "Vzz_1e21_V_per_m2": 0.24, "asymmetry": 0, "Vzz_axis": "along c (towards a neighbouring Sn)"}}}, "structure": {"origin_choice": 2, "cell": {"a": 4.613, "c": 10.542}, "sites": [["La", "2c", 0.25, 0.25, 0.2527], ["Ir", "2c", 0.25, 0.25, 0.6282], ["Pd", "2a", 0.75, 0.25, 0], ["Sn", "2b", 0.75, 0.25, 0.5], ["Sn", "2c", 0.25, 0.25, 0.8726]], "relaxed_in": "r²SCAN", "starting_structure": "a calculated one from the Open Quantum Materials Database"}, "ground_state": {"method": "r²SCAN", "program": "dft", "energy_above_hull_meV_per_atom": 0, "magnetic_order": "none"}, "notes_on_the_results": {"notes": ["The parameters are for atoms at rest. Velocities are for the γ ray of 73 keV. The splitting has the sign of eQVzz, for the ground level's tabulated quadrupole moment Q of +751 mb (Stone, IAEA, INDC(NDS)-0833, 2021).", "By Löwdin's projections in the DFT code, Ir's d orbitals hold 8.23 electrons, and dxy + dx²−y² − (dxz + dyz)/2 − dz² is −0.05, with z along the axis of Vzz. These counts move charge from anions to cations, so they compare only between sites with like neighbours, and to about 0.03 electron. A positive imbalance makes Vzz more positive, but uneven p orbitals, which aren't counted, often outweigh it.", "The isomer shift is against Ir metal, from the density at the nucleus by a straight line that is fitted to the measured shifts of 7 sites. So few sites make the known error itself unsure, and five of them are complex ions, which we calculated in salts of our own choice."]}, "run_times": {"this_property": ["r²SCAN single point with electric field gradients (10 atoms, 1,800 k-points): 2.2 min on 4 vCPUs (Intel Xeon).", "r²SCAN single point with electric field gradients on a coarser k-mesh as a check (10 atoms, 784 k-points): 31 s on 4 vCPUs (Intel Xeon).", "r²SCAN single point (10 atoms, 384 k-points): 31 s on 4 vCPUs (AMD EPYC).", "Together these used 13 vCPU-minutes."]}}